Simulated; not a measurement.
{"formula": "Li2Nb4O11", "space_group": "C2/m", "property": "refractive index and optical absorption", "method": {"name": "r²SCAN+rVV10 by independent particles, moved to HSE06's gap, without excitons, local fields, phonons or spin–orbit coupling", "program": "dft", "known_error": "In our tests on 54 crystals with direct gaps over 1.2 eV, it missed the refractive index measured below the gap by 3% on average, while Abbe numbers were about a quarter too high, and absorption near the edge was often only half the measured."}, "notes": ["The onsets share the error of HSE06's gap. In our tests on 35 oxides of early transition metals to which it gave over 4 eV, HSE06's gap was always wider than the measured one, mostly an edge of absorption, by 1.0 eV on average.", "Coordinates of k are in the reciprocal axes of the conventional cell.", "The remaining notes are on the crystal's structure and ground state.", "In a wide-gap oxide of Ti, V, Nb, Ta, Mo or W, the gap in r²SCAN+rVV10 is typically 0 to 15% below the measured edge of absorption, by our tests."], "values": {"refractive_index_at_long_wavelengths": 2.0, "electronic_permittivity": 4.0, "refractive_index_at_589_nm": 2.05, "refractive_index_at_589_nm_by_polarisation": {"along b": 1.98, "at 23° from a": 2.03, "at 66° from c": 2.14}, "birefringence_at_long_wavelengths": 0.141, "birefringence_at_589_nm": 0.156, "abbe_number": 28, "onset_of_direct_absorption_at_1_per_μm_eV": 4.3, "onset_above_band_gap_eV": 0.17, "onset_of_direct_absorption_at_10_per_μm_eV": 4.94, "direct_absorption_at_589_nm_per_μm": 0, "efficiency_of_an_ideal_solar_cell_0.5_μm_thick_by_direct_absorption_percent": 0.0}, "structure": {"cell": {"a": 15.496, "b": 3.727, "c": 11.072, "beta": 133.59}, "sites": [["Li", "4i", 0.1476, 0, 0.8539], ["Nb", "4i", 0.1709, 0, 0.1832], ["Nb", "4i", 0.3867, 0, 0.6141], ["O", "2a", 0, 0, 0], ["O", "4i", 0.1585, 0, 0.3914], ["O", "4i", 0.2179, 0, 0.0765], ["O", "4i", 0.3433, 0, 0.4117], ["O", "4i", 0.3391, 0, 0.7653], ["O", "4i", 0.4564, 0, 0.2345]], "relaxed_in": "r²SCAN+rVV10", "starting_structure": "a calculated one from the Alexandria database"}, "ground_state": {"method": "r²SCAN+rVV10", "program": "dft", "energy_above_hull_meV_per_atom": 100, "magnetic_order": "none"}, "notes_on_the_results": {"notes": ["Every transition is moved up by 1.03 eV, which makes the least direct gap 4.28 eV, as in HSE06. The band gap in HSE06 is 4.12 eV, and without phonons nothing is absorbed between the two.", "The transition across r²SCAN+rVV10's least direct gap, at the zone-boundary point k = (1, 0, 0), is weak: its Kane energy 2|p|²/m is 0.24 eV, as a mean over polarisations. The first transition at that point whose mean Kane energy is 1 eV or more lies 1.13 eV higher.", "Some polarisation reaches 1 per μm at 4.28 eV, and at 5.24 eV all of them do, a spread of 0.95 eV. The first polarisation lies along b and the last at 20° from c, 90° apart.", "Up to 11 eV, the mean ε₂, smoothed, has 5 peaks, of which the lowest in energy and the most prominent are 1.8 at 5.2 eV, 5.0 at 6.1 eV, 5.4 at 7.0 eV and 5.2 at 9.6 eV.", "The remaining notes are on the crystal's structure and ground state.", "Another structure of this formula, one from the Materials Project in space group C2/c, lies 45 meV per atom below the crystal."]}, "run_times": {"this_property": ["HSE06 single point with band energies (17 atoms, 24 k-points, bands at 4 k-points): 15 s on 16 vCPUs (AMD EPYC).", "r²SCAN+rVV10 single point with independent-particle optics, 2 runs (17 atoms, 81 k-points): 28 s (1 k-point for the optics, 47 empty bands) and 4.4 min (71 empty bands) on 4 vCPUs (AMD EPYC).", "Together these used 23 vCPU-minutes."]}}